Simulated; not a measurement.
{"formula": "C36H42Cr", "space_group": "C2", "property": "effective masses", "method": {"name": "r²SCAN+rVV10 without spin–orbit coupling or phonons, as the bare bands' conductivity masses, averaged over each edge's carriers at 300 K", "program": "The DFT code and BoltzTraP2 26.3.1"}, "notes": ["A carrier's mass is the harmonic mean over directions.", "The distance to the next band is the least at one k-point, among the states within 0.1 eV of the edge.", "A density-of-states mass is that of one band with both spins which would hold as many carriers.", "The moments are held in their order, which a real crystal may have lost at 300 K. Another order, even of nearly the same energy, can halve or double a heavy mass.", "Values are capped at 50 mₑ. A heavier mass is only rough, and the interpolation's noise can make it far too light.", "Coordinates of k are in the reciprocal axes of the conventional cell.", "The remaining notes are on the crystal's structure and ground state.", "Without a U, the gap in r²SCAN+rVV10 of a compound with moments on an open d shell can be several times too narrow.", "r²SCAN+rVV10 can choose the wrong magnetic order, or give one to a crystal that really has none."], "caution": "Some of these results are doubtful; see the notes after them.", "values": {"electron_mass_mₑ": 9.7, "electron_masses_by_direction_mₑ": {"at 22° from the normal to the ab plane": 4.1, "along b": 19, "along [10−1]": "over 50"}, "electron_density_of_states_mass_mₑ": 8.0, "effective_density_of_conduction_states_at_300_K_per_cm3": 5.7e+20, "conduction_bottom_at": "zone-boundary point k = (1, 0, −0.5)", "distance_to_the_next_conduction_band_of_its_spin_eV": 0.07, "distance_to_the_conduction_bottom_of_the_other_spin_eV": 0.02, "hole_mass_mₑ": "over 50", "hole_masses_by_direction_mₑ": {"at 12° from the normal to the ab plane": 49, "along b": "over 50", "at 12° from a": "over 50"}, "hole_density_of_states_mass_mₑ": 9.3, "effective_density_of_valence_states_at_300_K_per_cm3": 7.1e+20, "valence_top_at": "zone-boundary point k = (1, 0, −0.5)", "distance_to_the_next_valence_band_of_its_spin_eV": 0.83, "distance_to_the_valence_top_of_the_other_spin_eV": 0.19}, "structure": {"cell": {"a": 18.01, "b": 8.257, "c": 10.209, "beta": 118.91}, "sites": [["Cr", "2a", 0, -0.0032, 0], ["C", "4c", 0.0105, 0.1468, 0.6964], ["C", "4c", 0.0116, 0.3888, 0.8439], ["C", "4c", 0.0293, 0.3281, 0.7188], ["C", "4c", 0.0494, 0.0545, 0.8442], ["C", "4c", 0.0883, 0.7998, 0.0733], ["C", "4c", 0.0979, 0.1455, 0.9771], ["C", "4c", 0.1015, 0.3259, 0.9551], ["C", "4c", 0.1008, 0.803, 0.3749], ["C", "4c", 0.1194, 0.7866, 0.5227], ["C", "4c", 0.1253, 0.3574, 0.8278], ["C", "4c", 0.1251, 0.9292, 0.1757], ["C", "4c", 0.1316, 0.0877, 0.1257], ["C", "4c", 0.1479, 0.907, 0.3348], ["C", "4c", 0.1516, 0.5325, 0.8268], ["C", "4c", 0.1897, 0.2494, 0.8157], ["C", "4c", 0.1874, 0.8703, 0.6356], ["C", "4c", 0.2162, 0.99, 0.4491], ["C", "4c", 0.236, 0.9711, 0.5979], ["H", "4c", 0.0005, 0.393, 0.6119], ["H", "4c", 0.0076, 0.5201, 0.8477], ["H", "4c", 0.0361, 0.0969, 0.6269], ["H", "4c", 0.0414, 0.3342, 0.1492], ["H", "4c", 0.0582, 0.1285, 0.3673], ["H", "4c", 0.0466, 0.7393, 0.2884], ["H", "4c", 0.0684, 0.9325, 0.835], ["H", "4c", 0.0781, 0.6868, 0.1162], ["H", "4c", 0.0802, 0.709, 0.5498], ["H", "4c", 0.1033, 0.7831, 0.9838], ["H", "4c", 0.1031, 0.6202, 0.8138], ["H", "4c", 0.138, 0.3898, 0.0612], ["H", "4c", 0.157, 0.1805, 0.2117], ["H", "4c", 0.1651, 0.5499, 0.7344], ["H", "4c", 0.1788, 0.1211, 0.8241], ["H", "4c", 0.1881, 0.2693, 0.7083], ["H", "4c", 0.2098, 0.5608, 0.9298], ["H", "4c", 0.2021, 0.8564, 0.7513], ["H", "4c", 0.2109, 0.5378, 0.3159], ["H", "4c", 0.2538, 0.2794, 0.9032], ["H", "4c", 0.2546, 0.0704, 0.4222]], "relaxed_in": "r²SCAN+rVV10", "starting_structure": "a measured one from the Crystallography Open Database"}, "ground_state": {"method": "r²SCAN+rVV10", "program": "dft", "energy_above_hull_meV_per_atom": 158, "magnetic_order": "ferromagnetic", "kind_of_order_is_decided_in_this_method": false}, "notes_on_the_results": {"notes": ["Electrons, whose edge lies at the zone-boundary point k = (1, 0, −0.5): 4.14 mₑ at 22° from the normal to the ab plane, 19.1 along b and 67 along [10−1], with a harmonic mean of 9.71. Their density-of-states mass, that of one band with both spins which would hold as many carriers as all their valleys do, is 8.04 mₑ. At the edge's own wavevector, the next band of its spin lies 0.16 eV higher. Among the states within 0.1 eV of the edge, that vertical distance falls to about 0.07 eV. The other spin's edge lies about 0.02 eV higher.", "Holes, whose edge lies at the zone-boundary point k = (1, 0, −0.5): 49.4 mₑ at 12° from the normal to the ab plane, 77 along b and 250 at 12° from a, with a harmonic mean of 81. Their density-of-states mass, that of one band with both spins which would hold as many carriers as all their valleys do, is 9.27 mₑ. At the edge's own wavevector, the next band of its spin lies 0.91 eV lower. Among the states within 0.1 eV of the edge, that vertical distance falls to about 0.83 eV. The other spin's edge lies about 0.19 eV lower.", "The remaining notes are on the crystal's structure and ground state.", "The magnetic order is undecided, since the lowest states are too close to rank with confidence. The spins lie 8.3 Å or more apart and hardly couple, so they would be paramagnetic at all but the lowest temperatures."], "on_the_method": {"known_error": "We have no test on magnets or on crystals of molecules or on bands as narrow as its electrons' and holes', whose masses depend strongly on the functional, and whose real carriers often hop as small polarons."}}, "run_times": {"this_property": ["r²SCAN+rVV10 single point with band energies, 5 runs (79 atoms, 72 k-points, spin-polarised): from 42 s (bands at 5 k-points) to 6.2 min (bands at 320 k-points) on 16 vCPUs, summing to 18 min.", "BoltzTraP2, band interpolation and Boltzmann transport (79 atoms, 7 bands, 214 irreducible k-points): 4 s on 4 vCPUs (AMD EPYC).", "Together these used 4.9 vCPU-hours."]}}